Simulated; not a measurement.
{"formula": "Cs4Os2OCl10", "space_group": "Pbca", "property": "Bader charges", "method": {"name": "r²SCAN+rVV10, with Bader's analysis of the density", "program": "our DFT code", "known_error": "In our tests on over 100 crystals, our DFT code's and VASP's mean charges of an element differed by 0.01 e in the median, and by about 0.3 e at most, in perchlorates, where our DFT code's match a calculation with all the electrons."}, "notes": ["A Bader charge is not an oxidation state: in a salt it's usually smaller, and in an alloy it also counts how the atoms share the space.", "Our own script averages the atoms' charges, and gives any maximum of the density on a bond between two like atoms of a non-metal or metalloid to those atoms.", "The values leave out spin–orbit coupling.", "The remaining notes are on the crystal's structure and ground state.", "With spin–orbit coupling a gap in r²SCAN+rVV10 is usually too narrow, so it needn't be nearer the real one than the gap without."], "caution": "The crystal's structure or ground state is in some doubt; see the notes after the results.", "structure": {"cell": {"a": 11.476, "b": 13.831, "c": 12.511}, "sites": [["Cs", "8c", 0.0203, 0.1455, 0.2755], ["Cs", "8c", 0.2129, 0.637, 0.8972], ["Os", "8c", 0.0913, 0.5926, 0.5565], ["O", "4a", 0, 0, 0], ["Cl", "8c", 0.0177, 0.0967, 0.7812], ["Cl", "8c", 0.028, 0.2193, 0.0121], ["Cl", "8c", 0.2088, 0.7156, 0.6308], ["Cl", "8c", 0.2101, 0.6041, 0.4012], ["Cl", "8c", 0.2252, 0.0179, 0.1342]], "relaxed_in": "r²SCAN+rVV10", "starting_structure": "a calculated one from the Materials Project"}, "values": {"mean_charges_e": {"Cs": 0.87, "Os": 1.62, "O": -0.82, "Cl": -0.59}, "mean_basin_volumes_Å3": {"Cs": 36.0, "Os": 13.6, "O": 12.0, "Cl": 29.3}}, "ground_state": {"method": "r²SCAN+rVV10", "program": "our DFT code", "energy_above_hull_meV_per_atom": 12, "magnetic_order": "none"}, "notes_on_the_results": {"notes": ["The basins leave out 4% of the cell, where the density is under 0.001 electrons per bohr³.", "The remaining notes are on the crystal's structure and ground state.", "The ground state's band edges weren't searched for again with spin–orbit coupling, so its gap with that may be too wide.", "At its size, the gap in r²SCAN+rVV10 is typically 20 to 40% too narrow, by our tests, and can be under half the real one."]}, "run_times": {"this_property": ["Our DFT code, r²SCAN+rVV10 single point with Bader charges (68 atoms, 24 k-points): 1.9 min on 16 vCPUs (Intel Xeon)."]}}